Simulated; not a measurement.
{"formula": "Ta2VS6", "space_group": "Cm", "property": "Bader charges", "method": {"name": "r²SCAN+rVV10, with Bader's analysis of the density", "program": "our DFT code", "known_error": "In our tests on over 100 crystals, our DFT code's and VASP's mean charges of an element differed by 0.01 e in the median, and by about 0.3 e at most, in perchlorates, where our DFT code's match a calculation with all the electrons."}, "notes": ["A Bader charge is not an oxidation state: in a salt it's usually smaller, and in an alloy it also counts how the atoms share the space.", "Our own script averages the atoms' charges, and gives any maximum of the density on a bond between two like atoms of a non-metal or metalloid to those atoms.", "The values leave out spin–orbit coupling.", "The remaining notes are on the crystal's structure and ground state.", "Without a U, the gap in r²SCAN+rVV10 of a compound with moments on an open d shell can be several times too narrow.", "r²SCAN+rVV10 can choose the wrong magnetic order, or give one to a crystal that really has none."], "caution": "The crystal's structure or ground state is in some doubt; see the notes after the results.", "values": {"mean_charges_e": {"Ta": 1.95, "V": 1.43, "S": -0.89}, "mean_basin_volumes_Å3": {"Ta": 12.2, "V": 9.6, "S": 23.1}}, "structure": {"cell": {"a": 5.707, "b": 9.878, "c": 6.416, "beta": 107.26}, "sites": [["Ta", "4b", 0, 0.1667, 0], ["V", "2a", 0.5002, 0, 0.0005], ["S", "2a", 0.7457, 0, 0.7504], ["S", "2a", 0.9126, 0, 0.2508], ["S", "4b", 0.2524, 0.1644, 0.7503], ["S", "4b", 0.4193, 0.1645, 0.2506]], "relaxed_in": "r²SCAN+rVV10", "starting_structure": "a calculated one, made by putting other elements into a structure from the Materials Project or the Crystallography Open Database and relaxing it with the learned potential PET-OMat"}, "ground_state": {"method": "r²SCAN+rVV10", "program": "our DFT code", "energy_above_hull_meV_per_atom": 17, "magnetic_order": "antiferromagnetic"}, "notes_on_the_results": {"notes": ["The remaining notes are on the crystal's structure and ground state.", "The crystal lies 17 meV per atom above another structure of this formula, one from Alexandria in space group C2/m.", "A non-collinear magnetic order, of which none was calculated, is likely to be lower."]}, "run_times": {"this_property": ["Our DFT code, r²SCAN+rVV10 single point with Bader charges (36 atoms, 72 k-points, spin-polarised): 2.2 min on 16 vCPUs (AMD EPYC)."]}}